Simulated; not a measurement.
{"material": "amorphous Si₉₀Zn₁₀ oxide", "family": "silicate glasses and oxynitrides", "design": {"base": "Si", "second": "Zn", "second_percent": 10, "third": null, "third_percent": 0, "fourth": null, "fourth_percent": 0, "nitrogen": 0}, "nominal_atomic_percent": {"O": 65.52, "Si": 31.03, "Zn": 3.45}, "method": "One cell of this glass, which learned potentials quenched from the melt and DFT then relaxed. One cell's values scatter about the glass's. Springs kept the hot anions from pairing. So fast a quench leaves more disorder than a real glass has, and the composition may really crystallise or unmix. VASP then calculated the cells in r²SCAN+rVV10 at one k-point, without spin. A cell counts as relaxed if no force is over 0.15 eV/Å. A learned potential proposes how the ions follow a strain or a field, and directions in which it slides are pinned. That can leave one cell's modulus a fifth too high. The moduli are Voigt's averages, an upper bound. Neighbours are counted within 1.32 times the cation's usual distance to its three nearest anions, and their means are over the cations. The mean bond length averages each kind of bond's median. The formation energy is from the elements' crystals and molecules, whose runs had their own cutoff and k-meshes, with no correction. The electrons' responses are plain r²SCAN's. The spectrum is of independent electrons on a finer mesh, with the empty bands raised by HSE06's shift. Tauc's line is fitted where α is 30,000 to 200,000 per cm, and no gap is given where it ends well below the cells' lowest transitions. The index is at 633 nm, from ε∞ in a finite field, with that spectrum's dispersion.", "check_against_measurements": {"summary": "Against measurements on dense films and bulk glasses of oxides and oxynitrides, this method's mean error, and its root-mean-square error in a change, were: density 1% low and 5% (45 cases); Young's modulus 18% low and 21% (29 cases); index 1% high and 3% (34 cases); dielectric constant κ 3% low and 37% (76 cases); Tauc gap 13% low and 23% (31 cases, and 1 with no value). Over amorphous materials of all sorts, they were 1% high and 2% for 50 bond lengths, and 1% high and 13% for 53 coordination numbers. No formation energy or thermal conductivity was compared.", "properties": {"density": {"bar": "met", "least_change_taken_as_resolved": "12%"}, "Young's modulus": {"bar": "missed, with an error in a change of 21% (23% among films), against a bar of 11% and 64% for predicting no change", "least_change_taken_as_resolved": "26%"}, "refractive index": {"bar": "missed, with an error in a change of 4.1% among films, against a bar of 3.5% and 19% for predicting no change", "least_change_taken_as_resolved": "7%"}, "dielectric constant κ": {"bar": "missed, with an error in a change of 37% (45% among films), against a bar of 15% and 90% for predicting no change", "least_change_taken_as_resolved": "57%"}, "Tauc gap": {"bar": "missed, with an error in a change of 23%, against a bar of 9% and 39% for predicting no change", "least_change_taken_as_resolved": "26%"}, "mean bond length": {"bar": "missed, with an error in a change of 2.7% among films, against a bar of 2% and 22% for predicting no change", "least_change_taken_as_resolved": "4%"}, "mean coordination number": {"bar": "missed, with an error in a change of 13% (15% among films), against a bar of 10% and 69% for predicting no change", "least_change_taken_as_resolved": "17%"}}}, "atoms_in_the_cell": {"O": 65, "Si": 31, "Zn": 3}, "density_g_per_cm3": 2.228, "youngs_modulus_gpa": 53.989, "mean_coordination": 3.912, "mean_bond_length_angstrom": 1.638, "formation_energy_ev_per_atom": -2.894, "bulk_modulus_gpa": 31.979, "shear_modulus_gpa": 22.152, "failures": [], "structure_from_the_learned_potential": {"cubic_cell_side_angstrom": 11.618, "positions_angstrom": {"O": [[2.44, 11.28, 7.219], [5.676, 9.999, 4.887], [3.778, 5.188, 6.649], [11.566, 7.711, 5.566], [4.438, 10.006, 11.218], [7.277, 8.708, 7.816], [9.554, 4.199, 7.97], [0.45, 5.591, 3.888], [6.821, 2.537, 11.374], [8.113, 6.363, 0.619], [10.196, 6.11, 2.165], [9.898, 8.159, 7.725], [0.06, 3.314, 6.731], [8.827, 9.742, 9.647], [4.631, 9.217, 8.632], [5.42, 0.496, 0.663], [10.362, 5.453, 5.859], [1.781, 1.41, 9.183], [9.436, 3.056, 5.455], [5.373, 9.802, 2.062], [8.574, 8.057, 2.584], [0.207, 0.764, 6.588], [5.991, 0.104, 6.87], [1.267, 10.717, 4.881], [9.685, 5.093, 10.476], [5.818, 4.412, 8.032], [5.758, 6.909, 8.752], [0.248, 9.776, 7.165], [8.275, 10.629, 2.896], [2.552, 10.482, 9.629], [4.349, 0.7, 4.867], [4.293, 0.732, 8.776], [6.194, 5.184, 5.458], [8.272, 0.45, 10.727], [7.012, 9.983, 0.06], [4.327, 5.391, 10.151], [6.974, 0.652, 4.517], [2.205, 3.875, 8.386], [7.44, 1.414, 2.051], [5.301, 2.901, 1.797], [11.526, 3.362, 9.565], [1.995, 5.827, 11.234], [3.613, 3.061, 3.756], [9.439, 1.211, 3.625], [4.919, 2.925, 6.047], [1.984, 3.247, 11.055], [5.155, 7.975, 6.437], [10.267, 3.711, 2.996], [3.169, 4.383, 1.516], [2.426, 6.412, 8.607], [0.134, 2.195, 4.387], [7.693, 5.635, 3.174], [1.316, 5.635, 6.396], [9.051, 2.663, 9.947], [0.585, 4.533, 1.415], [6.136, 7.478, 4.072], [3.223, 7.939, 10.464], [3.671, 8.283, 4.262], [5.086, 5.188, 3.096], [9.777, 9.634, 5.534], [6.459, 10.889, 9.312], [6.784, 1.743, 8.862], [8.448, 7.227, 9.717], [2.348, 2.214, 5.841], [7.004, 5.127, 10.238]], "Si": [[10.212, 3.992, 6.529], [10.0, 3.845, 9.492], [11.231, 4.962, 2.624], [3.015, 6.388, 10.119], [8.639, 6.498, 2.146], [2.759, 0.196, 8.718], [1.031, 10.997, 6.451], [5.855, 0.48, 8.425], [0.737, 2.112, 5.883], [10.189, 2.532, 4.092], [10.743, 8.813, 6.489], [6.28, 5.842, 3.963], [3.795, 2.211, 5.113], [5.747, 11.572, 5.287], [2.403, 5.233, 7.502], [5.723, 5.413, 9.306], [3.701, 9.387, 9.959], [6.234, 1.827, 1.08], [7.681, 10.634, 10.34], [0.149, 6.115, 5.405], [8.013, 0.547, 3.276], [1.924, 4.475, 0.505], [5.208, 4.443, 6.534], [5.118, 8.467, 4.902], [8.633, 8.443, 8.686], [4.291, 3.888, 2.54], [7.707, 1.876, 10.2], [8.326, 5.958, 10.686], [5.521, 10.494, 0.641], [5.718, 8.258, 7.908], [1.476, 2.966, 9.532]], "Zn": [[7.046, 9.142, 2.356], [9.299, 9.32, 3.849], [2.458, 9.514, 4.466]]}}, "structure_relaxed_by_dft": {"cubic_cell_side_angstrom": 11.623, "positions_angstrom": {"O": [[2.454, 11.292, 7.225], [5.668, 9.997, 4.892], [3.782, 5.19, 6.644], [11.571, 7.715, 5.56], [4.45, 10.008, 11.21], [7.272, 8.699, 7.823], [9.563, 4.219, 7.977], [0.456, 5.586, 3.89], [6.852, 2.546, 11.377], [8.121, 6.375, 0.621], [10.198, 6.113, 2.178], [9.896, 8.17, 7.71], [0.064, 3.322, 6.731], [8.83, 9.734, 9.652], [4.623, 9.227, 8.623], [5.434, 0.503, 0.632], [10.367, 5.457, 5.855], [1.79, 1.422, 9.183], [9.444, 3.052, 5.463], [5.368, 9.827, 2.067], [8.572, 8.065, 2.594], [0.215, 0.763, 6.609], [5.99, 0.089, 6.879], [1.273, 10.735, 4.887], [9.679, 5.076, 10.499], [5.819, 4.415, 8.043], [5.74, 6.913, 8.766], [0.266, 9.77, 7.169], [8.266, 10.635, 2.895], [2.549, 10.494, 9.639], [4.346, 0.696, 4.876], [4.303, 0.73, 8.793], [6.204, 5.188, 5.468], [8.275, 0.442, 10.742], [7.015, 9.979, 0.068], [4.321, 5.39, 10.164], [6.974, 0.644, 4.528], [2.214, 3.881, 8.386], [7.419, 1.423, 2.064], [5.282, 2.907, 1.768], [11.54, 3.378, 9.564], [1.983, 5.835, 11.234], [3.622, 3.055, 3.754], [9.431, 1.214, 3.622], [4.923, 2.924, 6.053], [1.99, 3.257, 11.063], [5.153, 7.967, 6.436], [10.276, 3.708, 3.002], [3.158, 4.408, 1.53], [2.433, 6.418, 8.608], [0.13, 2.179, 4.396], [7.701, 5.642, 3.182], [1.314, 5.641, 6.4], [9.076, 2.641, 9.923], [0.578, 4.537, 1.412], [6.125, 7.478, 4.068], [3.226, 7.946, 10.467], [3.66, 8.275, 4.261], [5.097, 5.179, 3.101], [9.809, 9.661, 5.519], [6.465, 10.884, 9.323], [6.797, 1.731, 8.867], [8.463, 7.216, 9.709], [2.349, 2.221, 5.846], [7.0, 5.137, 10.251]], "Si": [[10.216, 3.998, 6.532], [10.01, 3.845, 9.495], [11.234, 4.962, 2.628], [3.013, 6.395, 10.124], [8.642, 6.505, 2.151], [2.766, 0.203, 8.727], [1.042, 11.001, 6.462], [5.862, 0.471, 8.433], [0.739, 2.112, 5.892], [10.192, 2.525, 4.097], [10.756, 8.823, 6.483], [6.285, 5.842, 3.97], [3.796, 2.211, 5.118], [5.743, 11.569, 5.295], [2.409, 5.239, 7.499], [5.718, 5.415, 9.319], [3.7, 9.395, 9.957], [6.234, 1.838, 1.068], [7.688, 10.628, 10.352], [0.152, 6.118, 5.405], [8.004, 0.549, 3.279], [1.921, 4.486, 0.508], [5.214, 4.443, 6.54], [5.11, 8.465, 4.904], [8.637, 8.439, 8.683], [4.288, 3.892, 2.538], [7.726, 1.871, 10.2], [8.329, 5.959, 10.694], [5.521, 10.503, 0.637], [5.71, 8.256, 7.91], [1.485, 2.978, 9.535]], "Zn": [[7.044, 9.151, 2.356], [9.308, 9.336, 3.838], [2.449, 9.515, 4.458]]}}, "run_times": ["melt and quench on the learned potential PET-MAD-S 1.6 (with VASP's single points, to correct its pressure), 6 runs (99 to 101 atoms): 4,274 to 6,325 s each on 4 vCPUs (AMD EPYC, Intel Xeon).", "r²SCAN+rVV10 relaxation in VASP, 6 runs (99 to 101 atoms): 655 to 2,106 s each on 16 vCPUs (AMD EPYC, Intel Xeon).", "r²SCAN response to a field in VASP, 4 runs (99 to 101 atoms): 728 to 2,716 s each on 16 vCPUs (AMD EPYC, Intel Xeon).", "r²SCAN response to a field in VASP (again, by damped steps, as the Born charges had missed their sum rule), 2 runs (99 to 101 atoms): 2,381 to 3,286 s each on 16 vCPUs (AMD EPYC).", "r²SCAN+rVV10 force constants in VASP, 4 runs (99 to 101 atoms): 1,135 to 1,868 s each on 16 vCPUs (AMD EPYC).", "r²SCAN+rVV10 elastic constants in VASP, 6 runs (99 to 101 atoms): 1,935 to 3,060 s each on 16 vCPUs (AMD EPYC).", "HSE06 levels in VASP, 4 runs (99 to 101 atoms): 161 to 224 s each on 16 vCPUs (AMD EPYC, Intel Xeon).", "r²SCAN optical spectrum in VASP, 4 runs (99 to 101 atoms): 376 to 1,190 s each on 16 vCPUs (AMD EPYC, Intel Xeon)."]}